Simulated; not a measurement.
{"formula": "Y3NbRu4", "space_group": "P4/mmm", "property": "plasma frequency and Fermi velocity", "method": {"name": "r²SCAN", "program": "The DFT code and BoltzTraP2 26.3.1", "known_error": "In our tests on 28 metals, its plasma frequencies missed the measured ones by 13% in the median and were mostly too high, most of all in the magnets Fe and FeSn, at 1.7 and 2.6 times the measured."}, "notes": ["BoltzTraP2 interpolated the bands from 360 irreducible k-points. The sums over the Fermi surface are at 300 K, without spin–orbit coupling. The plasma frequency is Drude's, unscreened. All electrons are taken to have one mean free path λ, which isn't calculated. Correlations that make electrons heavier are left out."], "structure": {"cell": {"a": 3.301, "c": 13.593}, "sites": [["Y", "1a", 0, 0, 0], ["Y", "2g", 0, 0, 0.2519], ["Nb", "1b", 0, 0, 0.5], ["Ru", "2h", 0.5, 0.5, 0.1287], ["Ru", "2h", 0.5, 0.5, 0.393]], "relaxed_in": "r²SCAN", "starting_structure": "a calculated one from the Alexandria database"}, "values": {"plasma_frequency_eV": 5.0, "rms_fermi_velocity_1e5_m_per_s": 7.09, "resistivity_times_mean_free_path_1e-16_ohm_m2": 14.3, "lowest_plasma_frequency_eV": 3.98, "highest_plasma_frequency_eV": 5.43, "resistivity_times_mean_free_path_along_best_axis_1e-16_ohm_m2": 12.1, "resistivity_times_mean_free_path_along_worst_axis_1e-16_ohm_m2": 21.9}, "ground_state": {"method": "r²SCAN", "program": "dft", "energy_above_hull_meV_per_atom": 31, "magnetic_order": "none"}, "notes_on_the_results": {"notes": ["The plasma frequency is 5.43 eV in the ab plane and 3.98 along c, with a root mean square of 5.00. On their own k-mesh, these sums have 0.35 states per eV and atom at the Fermi level.", "The resistivity times λ is 12.1 × 10⁻¹⁶ Ω m² in the ab plane and 21.9 along c, with a harmonic mean of 14.3."]}, "run_times": {"this_property": ["r²SCAN single point with band energies, 2 runs (8 atoms, 288 k-points): 14 s (bands at 63 k-points) and 20 s (bands at 144 k-points) on 4 vCPUs (AMD EPYC).", "r²SCAN single point with band energies, 3 runs (8 atoms, 288 k-points): from 12 s (bands at 320 k-points) to 13 s (bands at 360 k-points) on 16 vCPUs (AMD EPYC), summing to 37 s.", "BoltzTraP2, band interpolation and Boltzmann transport, 3 runs (8 atoms, 7 bands): from 6 s (63 irreducible k-points) to 8 s (360 irreducible k-points) on 4 vCPUs (AMD EPYC), summing to 21 s.", "Together these used 14 vCPU-minutes."]}}